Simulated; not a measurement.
{"formula": "LaFe4P12", "space_group": "Im-3", "property": "phonon-limited electrical resistivity", "method": {"name": "An attempt at harmonic phonons and their coupling to the electrons by linear response in r²SCAN, without spin–orbit coupling, and then at the Boltzmann equation, whose result our own script scales to the converged plasma energy", "program": "dft"}, "notes": ["The DFT code relaxed the crystal again in r²SCAN, where its volume is the same. Linear response gave its harmonic phonons and their coupling to the electrons, on a mesh that stands for a supercell 14 Å wide. The electrons' smearing of 0.4 eV, with which the phonons were calculated, can hide a weak charge-density wave. For the sums over the Fermi surface, the phonons and their coupling were interpolated onto a much denser mesh."], "caution": "Some of these results are doubtful; see the notes after them.", "structure": {"cell": {"a": 7.804}, "sites": [["La", "2a", 0, 0, 0], ["Fe", "8c", 0.25, 0.25, 0.25], ["P", "24g", 0, 0.1514, 0.3537]], "relaxed_in": "r²SCAN", "starting_structure": "a measured one from the Crystallography Open Database"}, "values": {"resistivity_300K_microohm_cm": null}, "ground_state": {"method": "r²SCAN", "program": "dft", "energy_above_hull_meV_per_atom": 0, "magnetic_order": "none"}, "notes_on_the_results": {"notes": ["No value is given. Its Fermi surface has features that are too fine for the mesh. There were 2 runs, in which the phonons' mesh, the k-points and the Fermi surface's mesh stood for supercells of the following widths. At 14, 27 and 81 Å, the Fermi surface wasn't well resolved, and λ was 0.90. At 14, 27 and 108 Å, the Fermi surface wasn't well resolved, and λ was 0.91. No larger mesh was tried, by our limits on a calculation's memory and time.", "The run's numbers follow all the same. They may be far off.", "By the Boltzmann equation, phonons give a perfect crystal 178 μΩ cm at 300 K.", "Carriers, in r²SCAN: a plasma energy of 1.68 eV, 0.63 states per eV per atom at the Fermi level, and a root mean square speed of 0.15 × 10⁶ m/s. The density of states is averaged over much less than 0.1 eV, and a mean over that range differs from it.", "Scattering: λ = 0.91, and λ_tr = 0.82 with each collision counted by how much it turns the current. Half of λ_tr comes from phonons under 36.0 meV. The lifetime, by Drude's formula, is 9.81 fs.", "In μΩ cm, the resistivity is 1207 λ_tr over the square of the plasma energy in eV, times 0.85 for how fully 300 K excites the phonons, and times 0.59 for the rest: the current favours the states that scatter least, and the bands change within kT of the Fermi level. With only the temperature and the phonons' excitation changed, as in Ziman's formula, it rises by 0.435% per K at 300 K, and falls to 10.5 μΩ cm at 77 K, where that formula errs high. Half of the resistivity at 77 K comes from phonons under 26.5 meV.", "The mean free path, weighted by the current, is 3.13 nm. A square wire 8 nm wide along an edge of the cubic cell would have 219 μΩ cm, if its walls scatter every electron diffusely. Wires in other directions may differ: in our two tests on cubic metals, they gave up to 7% more in NiAl, and about twice as much in ReO₃.", "By Drude's formula, the resistivity is scaled from the plasma energy on the Fermi surface's mesh to the converged one. The mean free path isn't scaled, and its change with the mesh isn't given. With an eighth of the points on the mesh for the Fermi surface, the resistivity comes out within 1%, and the wire's differs by under 1%. The density of states on the mesh for the Fermi surface is 15% above the converged one, so λ is probably about as much too high. The figure that is given for the states at the Fermi level is the converged one, and not the mesh's. These numbers are from the run at 14, 27 and 108 Å.", "The remaining notes are on the crystal's structure and ground state.", "The ground state's Fermi level lies about 1.0 eV below a gap of about 0.4 eV, with 1 hole between them for every 17 atoms."], "on_the_method": {"known_error": "In our tests it gave 0.35 to 1.6 times the measured resistivities of 37 compounds, and typically 0.85 times. Those runs had passed the checks that this one failed."}}, "run_times": {"this_property": ["r²SCAN single point, 2 runs (17 atoms): 7 s (32 k-points) and 26 s (8×8×8 k-mesh) on 4 vCPUs (Intel Xeon).", "r²SCAN relaxation (17 atoms, 6×6×6 k-mesh, 2 steps): 6 s on 16 vCPUs (AMD EPYC).", "r²SCAN DFPT electron–phonon coupling with its ground state, Boltzmann resistivity and Eliashberg equations, 2 runs (17 atoms, 4×4×4 k-mesh, 2×2×2 q-mesh): 28 min (12×12×12 fine k- and q-mesh) and 30 min (16×16×16 fine k- and q-mesh) on 60 vCPUs (Intel Xeon).", "Together these used 58 vCPU-hours."]}}